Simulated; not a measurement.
{"formula": "CoNi", "space_group": "P-3m1", "property": "magnetic ground state among collinear orders", "method": {"name": "r²SCAN", "program": "dft", "known_error": "On metals of V to Ni other than oxides and halides in our tests, it told rightly whether a magnet has a net moment or is an antiferromagnet in 82 of 96, made strong magnets' net moments 14% too large on average, and gave moments to 13 of 22 that have no magnetic order. Its competing phases and elements may have used one too. Put on one zero, their energies agreed within 0.13 meV per atom in nine of ten, but about one magnetic run in fifty ended in another state."}, "notes": ["The moments are spins alone, and a site's is that within a sphere whose radius is about 0.4 of its atom's shortest bond.", "Moments that are too large can reverse the polarisation's sign, as they do in iron.", "r²SCAN puts the magnetic metals Cr, Fe and Co too low in energy beside many of their compounds, so one that has been made can seem unstable, most of all where that element is among its competing phases.", "In our tests r²SCAN made most magnetic metals' net moments too large, a few by over half. A weak moment can be several times too large, and even a large one may not be real."], "caution": "Some of these results are doubtful; see the notes after them.", "values": {"magnetic_order": "ferromagnetic", "kind_of_order_is_decided_in_this_method": true, "net_moment_μB_per_formula_unit": 2.52, "magnetisation_T": 1.38, "site_moments_μB": {"Co": 1.92, "Ni": 0.8}, "spin_polarisation_at_fermi_level_percent": -63, "list_of_orders": [{"order": "parallel spins", "energy_meV_per_magnetic_atom": 0}, {"order": "spins opposed in none of the Co–Co pairs at 2.43 Å and all of the Ni–Ni pairs at 2.49 Å", "energy_meV_per_magnetic_atom": 23}, {"order": "spins opposed in all of the Co–Co pairs at 2.43 Å and none of the Ni–Ni pairs at 2.49 Å", "energy_meV_per_magnetic_atom": 126}]}, "measured": ["Measured on CoNi (alloy, Fm-3m): ordered moment 1.8 μB (for Co, neutron diffuse scattering).", "Measured on NiCo (Fm-3m): ordered moment 0.6 μB (for Ni, neutron diffraction).", "Measured on NiCo (Fm-3m): ordered moment 1.8 μB (for Co, neutron diffraction).", "Measured on NiCo (Fm-3m): saturation moment per atom 1.2 μB (extrapolated to 0 K and infinite field, magnetic induction).", "Measured on CoNi (alloy, Fm-3m): saturation moment per atom 1.235 μB (magnetic induction).", "Measured on Co0.5Ni0.5 (alloy, Fm-3m): saturation moment per atom 1.14 μB.", "Measured on Co0.5Ni0.5 (alloy, fcc, Fm-3m): saturation moment per atom 1.173 μB (298 K)."], "structure": {"cell": {"a": 2.467, "c": 8.044}, "sites": [["Co", "2d", "1/3", "2/3", 0.122], ["Ni", "2d", "1/3", "2/3", 0.6268]], "relaxed_in": "r²SCAN", "starting_structure": "a calculated one from the Alexandria database"}, "ground_state": {"method": "r²SCAN", "program": "dft", "energy_above_hull_meV_per_atom": 22}, "notes_on_the_results": {"notes": ["By their coarse meshes of k-points, the list's energies can be several meV off.", "The polarisation is averaged over about 0.1 eV, and is negative since it favours the minority spin.", "The crystal lies 22 meV per atom above another structure of this formula, one from our own calculations in space group Pmma.", "This is the lowest state found from 15 collinear starts. The list's distances and energies, per Co or Ni atom, are from rougher runs with fewer k-points, on the structure relaxed from parallel spins. With the two compared states relaxed and with the full k-points, the best other state lies 23 meV per Co or Ni atom higher. The list leaves out further states, from +150 up."]}}